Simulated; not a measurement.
{"formula": "Ti2Ga3", "space_group": "Fdd2", "property": "optical response and colour of a metal", "method": {"name": "r²SCAN", "program": "dft", "known_error": "In our tests on 21 metals, its reflectance near 633 nm missed the measured one by 4 percentage points in the median, but by 19 to 28 in copper, TiN and AuAl₂, and in an earlier test by 38 in VN."}, "notes": ["The spectrum is that of independent particles, without local fields or spin–orbit coupling. The free electrons' damping isn't calculated, but taken as 0.1 eV. The transitions between bands are smeared by 0.1 eV, and their lifetimes, which would smooth peaks and dips, are left out.", "A reflectance is a flat surface's at normal incidence, and the colour is that of its mirror reflection in daylight. They and ε are means over polarisations. The film is free-standing and has that mean ε, and the sunlight is AM1.5G. The sphere is far smaller than the wavelength, and a value for a range is a mean over photon energy.", "The lowest plasmon is taken as the first energy at which ε₁ rises through zero with an ε₂ under 2, or under 5 if that zero is sharp. The strongest peak of energy loss can lie far higher. Over 8 eV ε₁ often grazes zero, so the plasmon can be many eV wide, and another zero could have counted. Its energy hasn't been tested against measurement."], "values": {"unscreened_plasma_energy_of_free_electrons_eV": 3.19, "least_unscreened_plasma_energy_over_polarisations_eV": 2.59, "polarisation_of_plasmon_and_onset": "along c", "lowest_plasmon_eV": 15.9, "interband_onset_eV": null, "reflectance_percent": {"450 nm": 47, "550 nm": 48, "633 nm": 53, "650 nm": 53}, "permittivity_at_633_nm": {"ε1": 1.2, "ε2": 20}, "interband_ε2": {"0.5 eV": 48, "0.75 eV": 34, "1 eV": 29, "1.25 eV": 29, "1.5 eV": 27, "2 eV": 19, "3 eV": 15, "5 eV": 16}, "colour_CIELAB": {"L*": 75, "a*": 3, "b*": 2, "C*": 4}, "sunlight_absorbed_by_an_opaque_piece_percent": 46, "daylight_through_a_10_nm_film_percent": 26, "width_of_hyperbolic_range_eV": 0.0, "absorption_of_a_small_sphere_in_water_um2_per_um3": {"400 to 700 nm": 14, "700 to 1350 nm": 4.7}, "mean_interband_ε2_from_800_to_2500_nm": 31}, "structure": {"cell": {"a": 9.095, "b": 13.013, "c": 5.257}, "sites": [["Ti", "16b", 0.061, 0.1973, 0], ["Ga", "8a", 0, 0, 0.1092], ["Ga", "16b", 0.0651, 0.1115, 0.5154]], "relaxed_in": "r²SCAN", "starting_structure": "a calculated one from the Alexandria database"}, "ground_state": {"method": "r²SCAN", "program": "dft", "energy_above_hull_meV_per_atom": 8, "magnetic_order": "none"}, "notes_on_the_results": {"notes": ["The free electrons' plasma energy is 3.19 eV (3.0 along a, 2.6 along b and 3.8 along c). The plasmon is given for light polarised along c, where the crystal conducts best. That polarisation's ε₁ first rises through zero at 0.96 eV, but with an ε₂ of 29 that is too damped to count as a plasmon. The lowest zero that is sharp, or has little loss, is the plasmon at 15.90 eV.", "Up to 8 eV, the mean ε₂ of the transitions between bands has a local peak of 18 at 5.3 eV. For light polarised along c, the ε₂ of the transitions between bands is already over 1 at 0.3 eV, the lowest energy that is looked at, so no onset is given. A clear window, in which it stays under 1 just above the plasmon, is looked for only where the plasmon lies under 5 eV.", "At 633 nm, depending on the polarisation, it reflects 50% along a, 55% along b and 53% along c, a contrast of 5 points.", "The absorption of a small sphere of it in water has no strong, clear peak between 0.5 and 5 eV, but rises to 29 μm² per μm³ by 5 eV. The sphere's plasmon needs ε₁ near −3.5 and a small ε₂.", "From 0.60 eV to 0.95 eV, ε₁ is negative for one polarisation and positive for another, and that is the widest of several such stretches. But to count as hyperbolic it has to be larger in size than ε₂ in both, and no such range is 0.05 eV wide. Within that stretch it comes nearest at 0.76 eV, where ε is 8.3 + 38i along a, 8.6 + 33i along b and −8.7 + 36i along c.", "The remaining notes are on the crystal's structure and ground state.", "The crystal lies 8 meV per atom above another structure of this formula, a measured one (COD 1522704) in space group P4/m."]}, "run_times": {"this_property": ["r²SCAN single point with independent-particle optics (10 atoms, 384 k-points, 192-point k-mesh for the optics, 132 bands, k·p interpolation between the k-points): 84 s on 4 vCPUs (AMD EPYC)."]}}